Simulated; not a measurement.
{"formula": "Ga2Se3", "space_group": "Cc", "property": "point defect", "of": {"defect": "Se vacancy", "site": ["Se", "4a", 0.1342, 0.4146, 0.3631]}, "method": {"name": "DD-RSH-CAM supercell at one k-point, with the atoms held where r²SCAN left them after a search in PBEsol, and corrected for its size", "program": "VASP 6.6.1, with our DFT code for the band gap and the permittivities, and pydefect 0.10.1 for the correction", "known_error": "Seven anion vacancies' levels were 0.2 eV from measured ones on average."}, "notes": ["The remaining notes are on the crystal's structure and ground state.", "The gap in r²SCAN is typically 20 to 30% too narrow, by our tests."], "caution": "The crystal's structure or ground state is in some doubt; see the notes after the results.", "values": {"host_band_gap_eV": 2.52, "stable_charges": [2, 0, -2], "further_charges_may_be_stable": true, "transition_levels": [{"charges": "+2/0", "above_valence_band_eV": 0.47, "below_conduction_band_eV": 2.05}, {"charges": "0/-2", "above_valence_band_eV": 2.19, "below_conduction_band_eV": 0.33}]}, "structure": {"cell": {"a": 6.727, "b": 11.829, "c": 6.696, "beta": 108.6}, "sites": [["Ga", "4a", 0, 0.085, 0], ["Ga", "4a", 0.032, 0.2514, 0.5036], ["Se", "4a", 0.1342, 0.4146, 0.3631], ["Se", "4a", 0.145, 0.2565, 0.8898], ["Se", "4a", 0.1617, 0.0782, 0.3849]], "relaxed_in": "r²SCAN", "starting_structure": "a measured one from the Crystallography Open Database"}, "ground_state": {"method": "r²SCAN", "program": "our DFT code", "energy_above_hull_meV_per_atom": 0, "magnetic_order": "none"}, "notes_on_the_results": {"notes": ["Charges from +2 to −2 were calculated, in a supercell of 50 atoms whose images lie 10.9 Å apart. There, at one mean-value k-point, away from Γ, VASP relaxed 15 defect structures with PBEsol, and then, with r²SCAN, the best at each charge that the defect held. A relaxation stops, often at its first step in the second functional, once it is predicted to gain under 4 meV more in the first or 8 meV in the second, and that gain is counted. One that runs out of steps may have up to 50 meV left. The size correction (after Kumagai and Oba) uses a static permittivity of 9.5 to 12.0 by axis. Of three sites it is on the one that is lowest at a charge of +2, by 0.42 and 0.51 eV in PBEsol. Its other charges were started only there, and on another site its levels may differ.", "VASP then ran DD-RSH-CAM on five of the defect's structures and on the perfect cell, with the atoms held. Those are the states that were stable in r²SCAN or might become so, and the hybrid hasn't tested any other charge. The valence-band top is the perfect cell's highest level, moved by r²SCAN's step from its k-point to the true top, and the gap of 2.5 eV is DD-RSH-CAM's by our DFT code. DD-RSH-CAM's share of exact exchange falls from 100% at short range to 14% at long range, which is the inverse of the crystal's electronic permittivity, and is half way between at 0.4 Å.", "As the Fermi level rises through the gap, the defect's charge goes from +2 to 0, then −2. (+2/0) lies 0.47 eV above the valence-band top and 2.05 eV below the conduction-band bottom. It takes more than one electron at once (negative U), and there the charge +1 lies 0.89 eV higher. (0/−2) lies 2.19 eV above the valence-band top and 0.33 eV below the conduction-band bottom. It takes more than one electron at once, but there the charge −1 lies 0.02 eV higher, so near that a negative U isn't shown.", "Counting from the valence-band top, the study from r²SCAN's energies, in HSE06's gap of 2.1 eV, has (+2/0) at 0.15 eV; (0/−1) at 1.79 eV; (−1/−2) at 1.85 eV. That puts (+2/0) 1.96 eV, (0/−1) 0.31 eV and (−1/−2) 0.26 eV below HSE06's conduction-band bottom.", "At a charge of +2, its 2 nearest Ga (at first 2.34 Å away) move about 0.8 Å outwards. At a charge of 0, its 2 nearest Ga (at first 2.34 Å away) move about 0.4 Å inwards. At a charge of −2, its 2 nearest Ga (at first 2.34 Å away) move about 0.55 Å inwards.", "The remaining notes are on the crystal's structure and ground state.", "Only estimates put some other structures of this formula higher, so one may still be lower. They rest partly on a stored DFT result in VASP's r²SCAN, shifted by a fit to the scale of our DFT code's r²SCAN, and partly on a structure that a learned potential relaxed, and DFT didn't."]}, "run_times": {"this_property": ["Our DFT code, r²SCAN DFPT permittivity and Born charges with their ground state (10 atoms, 4×4×4 k-mesh, 6×6×6 k-mesh for the density and further k-points of its own for the field's response): 11 min on 4 vCPUs (Intel Xeon Platinum 8175M).", "Our DFT code, RPA@r²SCAN dielectric matrix at one q-point with its ground state (10 atoms, 3 k-points, 1,053 empty bands, 150 eV screening cutoff): 19 s on 16 vCPUs (AMD EPYC).", "Our DFT code, DD-RSH-CAM single point (10 atoms, 36 k-points): 92 s on 16 vCPUs (AMD EPYC).", "Our DFT code, DD-RSH-CAM's screened stand-in single point with band energies (10 atoms, 36 k-points, bands at 1 k-point): 83 s on 16 vCPUs (AMD EPYC).", "Our DFT code, r²SCAN single point (10 atoms, 36 k-points): 5 s on 4 vCPUs (AMD EPYC 9R05).", "Our DFT code, HSE06 single point with band energies (10 atoms, 36 k-points, bands at 1 k-point): 69 s on 16 vCPUs (AMD EPYC).", "Our DFT code, r²SCAN single point with band energies (10 atoms, 80 k-points, bands at 4 k-points): 47 s on 4 vCPUs (Intel Xeon).", "Our DFT code, r²SCAN DFPT Γ-point phonons, permittivity and Born charges with their ground state (10 atoms, 4×4×4 k-mesh, 6×6×6 k-mesh for the density and further k-points of its own for the field's response): 2.1 min on 16 vCPUs (AMD EPYC).", "pydefect, finite-size charge corrections, 20 runs: 2 to 3 s each on 4 vCPUs, summing to 41 s.", "Its runs, timed or not, include those on the perfect crystal, and the semilocal search for the defect's structures."]}}